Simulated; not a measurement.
{"formula": "Bi2O2Te", "space_group": "I4/mmm", "property": "Seebeck coefficient against doping and temperature", "of": {"carriers": "electrons"}, "method": {"name": "Boltzmann equation at a constant relaxation time, on r²SCAN's bands with spin–orbit coupling", "program": "The DFT code and BoltzTraP2 26.3.1", "known_error": "In our tests on six undoped semimetals at 300 K, it had the wrong sign in four, and missed the measured coefficients by 9 to 177 μV/K. In our tests on 18 doped crystals with gaps under 1 eV in r²SCAN, it missed 76 measured coefficients by 24 μV/K in the median, and nine in ten by under 100."}, "notes": ["BoltzTraP2 interpolated the bands from 455 k-points that symmetry leaves distinct, and misses further points near the edges by about 1 meV.", "Each mass is that of one parabolic band with as many electrons and the same conductivity or Seebeck coefficient. Those are of the electrons alone, and count the undoped crystal's own among them.", "The values without an axis are for grains of all orientations side by side.", "While one sign of carrier conducts, the coefficient depends on how the relaxation time changes with energy, and not on its length. The second set of values has scattering in proportion to the density of states, which in doped crystals missed measurements by more, nearly always falling short, and sometimes had the wrong sign. Among undoped semimetals it had the measured sign in CoSi, NbP, NbAs and TaAs, but on r²SCAN's bands not in Fe₂VAl.", "Doping only moves the Fermi level in the static crystal's bands, which is crude at 10²¹ per cm³. Phonon drag and polarons are left out, and whether the crystal can be so doped or so heated isn't calculated.", "The remaining notes are on the crystal's structure and ground state.", "Without spin–orbit coupling, the gap in r²SCAN of a compound of Pb, Bi or Po can be far wider than the real one, as it is in PbTe and Bi₂Te₃.", "With spin–orbit coupling a gap in r²SCAN is usually too narrow, so it needn't be nearer the real one than the gap without."], "caution": "Some of these results are doubtful; see the notes after them.", "values": {"net_doping_per_cm3": [1e+18, 1e+19, 1e+20, 1e+21], "seebeck_coefficient_microvolt_per_K": {"300 K": [17, 6, -58, -22], "600 K": [-4, -10, -63, -42], "900 K": [-15, -19, -55, -61]}, "seebeck_coefficient_with_scattering_by_density_of_states_microvolt_per_K": {"300 K": [-70, -68, -25, 6], "600 K": [-59, -59, -47, 9], "900 K": [-54, -54, -51, 5]}, "seebeck_coefficient_by_axis_microvolt_per_K": {"a": {"300 K": [38, 25, -59, -23], "600 K": [17, 9, -56, -44], "900 K": [4, -1, -42, -63]}, "c": {"300 K": [-94, -91, -58, -19], "600 K": [-123, -121, -97, -35], "900 K": [-136, -135, -120, -52]}}, "conductivity_over_relaxation_time_1e18_per_ohm_m_s": {"300 K": [8.8, 8.8, 14, 85], "600 K": [15, 15, 18, 82], "900 K": [22, 22, 25, 79]}, "conductivity_over_relaxation_time_by_axis_1e18_per_ohm_m_s": {"a": {"300 K": [11, 11, 17, 110], "600 K": [19, 19, 22, 100], "900 K": [29, 29, 31, 99]}, "c": {"300 K": [4.1, 4.4, 9.3, 43], "600 K": [6.6, 6.8, 10, 41], "900 K": [9.0, 9.2, 12, 39]}}, "undoped_seebeck_coefficient_microvolt_per_K": {"300 K": 18, "600 K": -3, "900 K": -14}, "undoped_seebeck_coefficient_with_scattering_by_density_of_states_microvolt_per_K": {"300 K": -71, "600 K": -59, "900 K": -54}, "undoped_seebeck_coefficient_by_axis_microvolt_per_K": {"a": {"300 K": 39, "600 K": 17, "900 K": 4}, "c": {"300 K": -94, "600 K": -124, "900 K": -137}}, "undoped_conductivity_over_relaxation_time_1e18_per_ohm_m_s": {"300 K": 8.8, "600 K": 15, "900 K": 22}, "undoped_conductivity_over_relaxation_time_by_axis_1e18_per_ohm_m_s": {"a": {"300 K": 11, "600 K": 19, "900 K": 29}, "c": {"300 K": 4.1, "600 K": 6.6, "900 K": 9.0}}, "undoped_carriers_of_each_sign_per_cm3": {"300 K": 3.9e+19, "600 K": 7.4e+19, "900 K": 1.2e+20}, "fermi_level_above_the_conduction_band_bottom_eV": {"300 K": [0.1, 0.1, 0.18, 0.54], "600 K": [0.12, 0.13, 0.18, 0.53], "900 K": [0.14, 0.15, 0.19, 0.51]}, "conductivity_mass_in_electron_masses": {"300 K": [0.19, 0.19, 0.21, 0.33], "600 K": [0.21, 0.21, 0.22, 0.34], "900 K": [0.24, 0.24, 0.24, 0.36]}, "seebeck_mass_in_electron_masses": {"300 K": [0.44, 0.44, 0.49, 0.74], "600 K": [0.49, 0.5, 0.52, 0.71], "900 K": [0.54, 0.55, 0.56, 0.7]}, "highest_power_factor_over_relaxation_time_1e10_W_per_m_K2_s": {"300 K": 5.9, "600 K": 17, "900 K": 31}, "doping_at_that_power_factor_per_cm3": {"300 K": 2e+20, "600 K": 3e+20, "900 K": 6e+20}, "seebeck_coefficient_at_that_power_factor_microvolt_per_K": {"300 K": -50, "600 K": -69, "900 K": -73}, "overlap_of_these_bands_eV": 0.08}, "structure": {"cell": {"a": 3.989, "c": 12.79}, "sites": [["Bi", "4e", 0, 0, 0.3458], ["O", "4d", 0, 0.5, 0.25], ["Te", "2a", 0, 0, 0]], "relaxed_in": "r²SCAN", "starting_structure": "a calculated one from the Materials Project"}, "ground_state": {"method": "r²SCAN", "program": "dft", "energy_above_hull_meV_per_atom": 0, "magnetic_order": "none"}, "notes_on_the_results": {"notes": ["The undoped crystal's own electrons and holes change the coefficient by 10 μV/K or more up to 10¹⁹ per cm³ at 300 K, up to 10²⁰ at 600 K and up to 10²⁰ at 900 K, and the second set's often at heavier doping and lower temperature too. Those values, of which some even have their sign reversed, hang on the overlap, and on giving electrons and holes the same relaxation time. r²SCAN can close a real gap. HSE06 gives these bands a gap of 0.05 eV.", "The bands have an overlap of 0.08 eV, against a gap of 0.13 eV without spin–orbit coupling. A narrow gap or an overlap can change much with the method, and these results with it.", "Within 0.3 eV of their bottom, the conduction bands have minima at the zone-boundary point k = (0.5, 0.5, 0) (2 valleys), at Γ (one valley, 0.03 eV higher) and at the zone-boundary point k = (0, 0, 1) (one valley, 0.18 eV higher). Here k is in the reciprocal axes of the conventional cell. Valleys with a barrier of under 15 meV between them count as one.", "The undoped values hang on the overlap, and the coefficient above all on the assumption that electrons and holes have the same relaxation time. At 300 K the two sets disagree even in its sign, so the bands alone don't settle it.", "The highest power factor is sought among the dopings of 10¹⁷ to 10²¹ per cm³ that give the coefficient the carriers' own sign, and leave the Fermi level within 0.5 eV of the overlap. At 300, 600 and 900 K its coefficient is under 100 μV/K in size, so the carriers' own conduction of heat would leave a poor thermoelectric."]}, "run_times": {"this_property": ["r²SCAN+SOC single point with band energies (5 atoms, 200 k-points, bands at 48 k-points): 24 s on 4 vCPUs (AMD EPYC).", "r²SCAN+SOC single point with band energies, 3 runs (5 atoms, 200 k-points): from 13 s (bands at 85 k-points) to 44 s (bands at 236 k-points) on 16 vCPUs, summing to 83 s.", "BoltzTraP2, band interpolation and Boltzmann transport (5 atoms, 3 bands, 455 irreducible k-points): 15 s on 4 vCPUs (Intel Xeon).", "BoltzTraP2, band interpolation and search for valleys (5 atoms, 3 bands, 455 irreducible k-points): 14 s on 4 vCPUs (Intel Xeon).", "Together these used 26 vCPU-minutes."]}}